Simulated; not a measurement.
{"material": "amorphous Si₆₈B₃₂ oxynitride with 50% N", "nominal_atomic_percent": {"B": 12.94, "N": 29.77, "O": 29.77, "Si": 27.51}, "how_its_cells_were_made": "The learned potential PET-MAD-S 1.6 cooled 6 melts of about 100 atoms (starting temperature 3900 to 4400 K) at 110 to 120 K/ps, with its pressure corrected to DFT's, to 45% of their starting temperature, and then to 300 K in a few ps. VASP, in r²SCAN+rVV10 without spin, then relaxed each glass's atoms and volume at 0 K. Springs kept the hot anions from pairing. So fast a quench leaves more disorder than a real glass has, and the composition may really crystallise or unmix.", "caution": "Some of these results are doubtful; see the notes after them.", "cell": "Number 6 of 6. One cell's values scatter about the glass's.", "atoms_in_the_cell": {"B": 13, "N": 31, "O": 29, "Si": 28}, "structure": {"method": "A learned potential's quench, last relaxed in r²SCAN+rVV10 by our DFT code.", "cubic_cell_side_angstrom": 10.758, "positions_angstrom": {"B": [[4.24, 10.01, 5.79], [9.25, 9.17, 2.53], [2.36, 4.45, 3.51], [4.95, 8.78, 2.99], [8.25, 9.12, 7.12], [9.83, 5.26, 0.67], [10.61, 9.94, 6.75], [5.09, 0.49, 2.51], [3.57, 2.1, 8.27], [9.38, 8.76, 4.96], [1.54, 2.53, 1.99], [6.35, 6.86, 0.52], [8.63, 10.12, 8.87]], "N": [[7.58, 4.08, 8.83], [0.38, 0.48, 10.07], [1.83, 8.16, 3.66], [4.46, 1.66, 3.03], [6.25, 0.97, 1.75], [1.89, 3.22, 0.75], [0.19, 5.22, 10.63], [3.96, 5.3, 6.53], [3.01, 9.5, 6.13], [1.99, 9.7, 0.96], [7.44, 9.28, 8.28], [4.25, 7.53, 2.77], [10.73, 9.16, 5.55], [4.05, 7.38, 8.25], [6.9, 3.47, 2.98], [6.23, 8.4, 3.61], [10.5, 9.56, 1.93], [0.64, 1.38, 2.05], [0.73, 0.26, 7.13], [5.49, 10.29, 5.53], [3.03, 5.51, 10.49], [1.47, 7.04, 1.58], [2.06, 3.04, 3.3], [6.58, 3.78, 6.05], [8.83, 5.15, 1.47], [2.02, 7.37, 6.43], [4.52, 2.81, 7.78], [2.39, 9.56, 8.8], [3.03, 5.16, 2.49], [8.11, 8.85, 5.74], [5.76, 6.08, 10.17]], "O": [[8.73, 0.77, 8.84], [4.54, 10.01, 2.62], [2.5, 1.0, 4.99], [5.48, 7.69, 5.96], [6.35, 6.05, 7.6], [9.95, 2.82, 10.5], [8.71, 0.91, 0.63], [8.05, 9.57, 2.05], [8.2, 6.74, 9.29], [9.32, 8.36, 3.66], [8.71, 0.94, 3.15], [0.83, 3.35, 8.75], [9.54, 9.6, 7.56], [5.74, 5.6, 4.22], [2.63, 1.41, 8.81], [9.82, 3.24, 3.1], [0.96, 5.16, 6.99], [1.41, 7.58, 9.84], [2.01, 5.23, 4.61], [3.85, 8.07, 10.7], [4.73, 3.51, 1.1], [9.01, 9.34, 10.01], [8.32, 5.01, 4.24], [4.1, 3.15, 5.08], [10.63, 1.21, 4.73], [6.4, 6.32, 1.76], [1.18, 2.77, 6.32], [9.44, 3.59, 6.89], [6.85, 8.1, 0.21]], "Si": [[6.38, 8.87, 5.23], [7.81, 8.28, 9.66], [6.82, 4.41, 4.45], [4.97, 6.62, 7.02], [7.85, 0.4, 1.87], [0.62, 3.56, 10.33], [3.28, 2.14, 4.12], [7.85, 3.8, 7.27], [5.66, 2.6, 2.16], [9.59, 1.29, 10.12], [6.99, 5.62, 9.04], [5.75, 6.81, 3.15], [2.71, 6.86, 2.75], [0.3, 3.74, 7.26], [2.27, 5.7, 6.17], [0.63, 0.0, 0.98], [2.88, 8.44, 7.54], [3.3, 4.31, 0.97], [1.5, 6.31, 0.05], [1.46, 0.24, 8.71], [10.15, 1.67, 3.25], [1.66, 8.59, 5.27], [4.2, 6.7, 9.85], [1.09, 1.27, 5.77], [8.54, 4.21, 2.8], [4.78, 3.74, 6.43], [2.44, 8.81, 10.34], [1.16, 8.63, 2.13]]}}, "density": {"method": "The volume that VASP's r²SCAN+rVV10 gave after the learned potential's quench.", "known_error": "It was 4% from the measured density (root mean square) in 45 oxide glasses and dense films.", "g_per_cm3": 2.43}, "thermal_conductivity": {"method": "Calculated by the harmonic theory of Allen and Feldman, in r²SCAN+rVV10 without spin, by our plane-wave PAW DFT code. That relaxed the cell's atoms again at its volume, to 0.003 eV/Å, and found its force constants by perturbation theory, at 500 eV and Γ. They were interpolated to 4×4×4 wavevectors, with the long-ranged forces of the Born charges. A mode's diffusivity sums its couplings to the others by the heat flux, and we gave that sum's delta function a Gaussian's standard deviation of 1.8 meV, which is four spacings of the lower half of the modes. The modes have Bose–Einstein statistics, and the structure is frozen at every temperature. Anharmonicity, the long free paths of sound waves, any electrons' heat and a film's interfaces are left out.", "known_error": "It usually reads low, and it failed its check on films. For about 55 bulk oxide glasses at room temperature, it gave a median 0.8 of the measured value, and 0.65 to 1.1 for eight in ten. About a quarter of those were measured as diffusivities, which we multiplied by our own heat capacities. For 19 oxide and nitride films the median was 0.8 too, but that range was 0.5 to 1.6, and it predicted the changes between one laboratory's films no better than assuming none. In–Zn and In–Ga–Zn oxides read 0.45 to 0.75, and no oxide of Hf or Zr could be checked. Other temperatures are nearly unchecked, and the cold values can be much lower still, as Si₃N₄'s was at 100 K.", "at_300_k_w_per_m_k": 0.959, "along_x_y_and_z_at_300_k_w_per_m_k": [0.942, 0.917, 1.02], "by_temperature_w_per_m_k": {"100 K": 0.392, "150 K": 0.594, "200 K": 0.749, "250 K": 0.867, "300 K": 0.959, "400 K": 1.09, "500 K": 1.16, "600 K": 1.22}}, "dielectric_response": {"method": "Perturbation theory in r²SCAN+rVV10 by our DFT code, on a shifted 2×2×2 mesh, with the ions' part from the harmonic modes at Γ. One soft mode can dominate that part in a cell.", "known_error": "These weren't themselves checked against measurements. In 356 oxide cells both constants were a median 2% above those of a method in VASP, whose static constant erred by about 25% against measured oxides. That one was 1.6 to 1.8 times too high for five of nine films with much La or Zr, and only 0.4 to 0.6 of the four highest measured constants, those of Nb₂O₅, SrTa₂O₆, LaLuO₃ and a bismuth borate.", "electronic_dielectric_constant": 2.94, "static_dielectric_constant": 5.45, "mean_born_charges_e": {"B": 2.0, "N": -2.07, "O": -1.78, "Si": 3.21}}, "notes_on_the_results": {"caution": ["In this cell, as last relaxed in r²SCAN+rVV10 by our DFT code, boron has only two neighbours within 2 Å at 3 of 13 sites. The learned potential's fast quench often leaves such atoms, which a real glass needn't have. In r²SCAN+rVV10, cells with them typically have a harmonic mode at 1,800 to 2,100 cm⁻¹, which cells without them lack."]}, "run_times": ["r²SCAN+rVV10 relaxation, perturbation theory with a field and Allen–Feldman sums in our DFT code (101 atoms): 328 s on 16 vCPUs (AMD EPYC)."]}